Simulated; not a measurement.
{"formula": "Ca2BiNbO6", "space_group": "Cmc2_1", "property": "orbital make-up of the electronic states", "method": {"name": "r²SCAN, with Löwdin's projections of the states", "program": "our DFT code", "known_error": "In our tests on 61 crystals, our DFT code and VASP agreed within 0.05 eV on a centre and 1 point on a share nine times in ten, but another choice of orbitals often changes a share by 10 to 60% of itself, and typically moves a centre by 0.1 eV, or by 0.3 for an early metal's d and 0.7 for a metal's p."}, "notes": ["Our DFT code projects the states on free atoms' orbitals, made orthogonal by Löwdin's method, and our own script averages over energy, so counts and shares are approximate.", "A shell's centre is the mean energy of the middle 80% of its filled states, over all its element's atoms, and its marks are the means around their 10% and 90% points. Its count includes its share of the bonds, so a formally empty shell has one too.", "What a shell has below the lowest energy that is counted, as in the 2s bands of N, O and F, is left out, so its count can be short.", "Energies are from the valence-band top, and states are counted down to −12 eV, or −17 for Bi 6s. A shell may have gaps between its marks, so its centre is a mean and needn't be a level. Weight in a distant band can pull a mark far out, and the centre too.", "The shares of the highest filled and the lowest empty state are means over any states that are degenerate with them. Those within 0.3 eV can differ, since a flatter band nearby can outweigh that state.", "The rest of the states lies in shells that aren't named, such as most elements' outer s, or in no orbital, as between the atoms. Most metals' empty p shells aren't projected on, so their neighbours' counts and shares take in part of that weight.", "The empty d shell of Ca is projected on for the shares, and not for the counts.", "The d shell of Ca is wide enough to take in part of the neighbours' states, so its weight in the filled states can be too high.", "These states are calculated without spin–orbit coupling, which would split Bi 6p.", "The remaining notes are on the crystal's structure and ground state.", "With spin–orbit coupling a gap in r²SCAN is usually too narrow, so it needn't be nearer the real one than the gap without."], "structure": {"cell": {"a": 8.998, "b": 12.129, "c": 5.645}, "sites": [["Ca", "8b", 0.197, 0.1044, 0], ["Bi", "4a", 0, 0.4127, 0.0168], ["Nb", "4a", 0, 0.186, 0.4606], ["O", "4a", 0, 0.0499, 0.3107], ["O", "4a", 0, 0.1849, 0.7907], ["O", "8b", 0.1518, 0.4943, 0.7553], ["O", "8b", 0.1643, 0.2528, 0.3299]], "relaxed_in": "r²SCAN", "starting_structure": "a calculated one from the Open Quantum Materials Database"}, "values": {"filled_shells": {"Bi 6s": {"electrons_per_atom": 1.7, "centre_eV": -7.95, "lower_mark_eV": -9.7, "upper_mark_eV": -0.7}, "Bi 6p": {"electrons_per_atom": 1.4, "centre_eV": -3.15, "lower_mark_eV": -4.3, "upper_mark_eV": -0.9}, "Nb 4d": {"electrons_per_atom": 2.7, "centre_eV": -3.74, "lower_mark_eV": -4.2, "upper_mark_eV": -2.6}, "O 2p": {"electrons_per_atom": 5.0, "centre_eV": -2.36, "lower_mark_eV": -4.0, "upper_mark_eV": -1.1}}, "shares_within_0.3_eV_of_the_valence_band_top_percent": {"O 2p": 69, "Bi 6s": 16, "Bi 6p": 9, "Ca 3d": 3, "Nb 4d": 1, "the rest": 2}, "shares_within_0.3_eV_of_the_conduction_band_bottom_percent": {"Bi 6p": 52, "O 2p": 7, "Nb 4d": 6, "Ca 3d": 6, "Bi 6s": 1, "the rest": 28}, "shares_of_the_highest_filled_state_percent": {"O 2p": 71, "Bi 6s": 17, "Bi 6p": 7, "Ca 3d": 3, "Nb 4d": 1, "the rest": 2}, "shares_of_the_lowest_empty_state_percent": {"Bi 6p": 53, "Nb 4d": 6, "Ca 3d": 5, "O 2p": 5, "Bi 6s": 1, "the rest": 31}}, "ground_state": {"method": "r²SCAN", "program": "our DFT code", "energy_above_hull_meV_per_atom": 40, "magnetic_order": "none"}, "notes_on_the_results": {"notes": ["The remaining notes are on the crystal's structure and ground state.", "Without spin–orbit coupling, a wide gap in r²SCAN of an oxide of Bi is typically within about 10% of the measured edge of absorption."]}, "run_times": {"this_property": ["Our DFT code, r²SCAN single point with density of states, 2 runs (20 atoms, 80 k-points, 640-point k-mesh for the density of states): 45 to 70 s each on 16 vCPUs (AMD EPYC).", "Of these, the runs added for the analysis of the shells (methods run: r²SCAN) used 19 vCPU-minutes.", "Of these, the runs added for the analysis of the band edges (methods run: r²SCAN) used 12 vCPU-minutes.", "A calculation may also rest on runs that weren't added for it."]}}